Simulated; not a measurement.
{"formula": "Tl3PaU3S8", "space_group": "R-3m", "property": "effective masses", "method": {"name": "r²SCAN+rVV10 without spin–orbit coupling or phonons, as the bare bands' conductivity masses, averaged over each edge's carriers at 300 K", "program": "The DFT code and BoltzTraP2 26.3.1", "known_error": "We have no test on magnets or on f bands, whose masses depend strongly on the functional."}, "notes": ["A carrier's mass is the harmonic mean over directions.", "The distance to the next band is the least at one k-point, among the states within 0.1 eV of the edge.", "A density-of-states mass is that of one band with both spins which would hold as many carriers.", "The moments are held in their order, which a real crystal may have lost at 300 K. Another order, even of nearly the same energy, can halve or double a heavy mass.", "In reality an actinide's 5f bands are much changed by spin–orbit coupling and by correlation, which are left out, so the figures for any edge that is made of them are only a rough guide.", "Coordinates of k are in the reciprocal axes of the conventional cell.", "The remaining notes are on the crystal's structure and ground state.", "Few compounds of Pa have been made, so a missing competing phase is likelier than usual.", "A partly filled 5f shell has several states in r²SCAN, and a calculation can end in one that is up to 0.1 eV per atom above the lowest, with another gap and another ranking of the magnetic orders.", "The ground state's moments on protactinium and uranium are the spins alone, without the orbital moments that spin–orbit coupling brings. The real moments on protactinium and uranium, and their order, may be quite different, or they may vanish.", "r²SCAN puts the filled 5f levels of protactinium and uranium too high and the empty ones too low, so the real gap may be much wider than r²SCAN's.", "With spin–orbit coupling a gap in r²SCAN+rVV10 is usually too narrow, so it needn't be nearer the real one than the gap without.", "r²SCAN+rVV10 can choose the wrong magnetic order, or give one to a crystal that really has none."], "caution": "Some of these results are doubtful; see the notes after them.", "values": {"electron_mass_mₑ": 0.55, "electron_masses_by_direction_mₑ": {"in the ab plane": 0.39, "along c": 3.2}, "electron_density_of_states_mass_mₑ": 0.42, "effective_density_of_conduction_states_at_300_K_per_cm3": 6.8e+18, "conduction_bottom_at": "Γ", "distance_to_the_next_conduction_band_of_its_spin_eV": 0.16, "distance_to_the_conduction_bottom_of_the_other_spin_eV": 0.4, "hole_mass_mₑ": 0.83, "hole_masses_by_direction_mₑ": {"in the ab plane": 0.57, "along c": 12}, "hole_density_of_states_mass_mₑ": 0.76, "effective_density_of_valence_states_at_300_K_per_cm3": 1.7e+19, "valence_top_at": "zone-boundary point k = (0, 0, 1.5)", "distance_to_the_next_valence_band_of_its_spin_eV": 0.05, "distance_to_the_valence_top_of_the_other_spin_eV": 2.06}, "structure": {"cell": {"a": 8.154, "c": 22.384}, "sites": [["Tl", "9d", 0.5, 0, 0.5], ["Pa", "3a", 0, 0, 0], ["U", "9e", 0.5, 0, 0], ["S", "6c", 0, 0, 0.2656], ["S", "18h", 0.1634, 0.8366, 0.0665]], "relaxed_in": "r²SCAN+rVV10", "starting_structure": "a calculated one from the Alexandria database"}, "ground_state": {"method": "r²SCAN+rVV10", "program": "dft", "energy_above_hull_meV_per_atom": 66, "magnetic_order": "ferromagnetic", "kind_of_order_is_decided_in_this_method": false}, "notes_on_the_results": {"notes": ["Spin–orbit coupling, which is left out, takes much of r²SCAN+rVV10's gap, so the real masses may be far from these, and even several times lighter.", "The gap of these bands, 0.12 eV, is well under HSE06's, 0.63, so their edges may be other states than the real ones, or have other shapes.", "The remaining notes are on the crystal's structure and ground state.", "The magnetic order is undecided, since an order that lay near or below parallel spins in rougher runs has no final run on this structure."]}, "run_times": {"this_property": ["r²SCAN+rVV10 single point with band energies, 6 runs (15 atoms, 6×6×6 k-mesh, spin-polarised): from 2.7 min (bands at 19 k-points) to 7.2 min (bands at 320 k-points) on 16 vCPUs (Intel Xeon), summing to 25 min.", "BoltzTraP2, band interpolation and Boltzmann transport (15 atoms, 12 bands, 271 irreducible k-points): 9 s on 4 vCPUs (AMD EPYC).", "Together these used 6.7 vCPU-hours."]}}